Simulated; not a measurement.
{"property": "XPS core-level shifts at a defect", "host": "monoclinic HfO₂", "formula": "HfO2", "space_group": "P2_1/c", "defect": "Mg on a site of Hf next to an interstitial Cu", "symbol": "Mg_Hf–Cu_i(-3)", "charge": -3, "series": ["Core-level shifts of Mg in monoclinic HfO₂", "Core-level shifts of Cu in monoclinic HfO₂", "Core-level shifts of the host's atoms around a guest on a site of Hf next to an interstitial Cu in monoclinic HfO₂"], "method": "Every value is calculated by DFT, and not measured, in the plane-wave PAW program VASP 6.6.1. The cell has 144 sites, on a lattice from r²SCAN in our DFT code, with one mean-value k-point, a cutoff of 410 eV, a finer grid for the density than usual and the PAW files Cu, Hf_sv_GW, Mg_GW and O. The start is the lowest state of this charge in an earlier search of many sites, shapes and spins, in r²SCAN and HSE06. Its relaxation is in the meta-GGA r²SCAN, as a closed shell. That state's bonds, charges and core levels are used to choose at most three atoms, within 5.5 Å of the defect. On that structure, r²SCAN, the screened hybrid HSE06 and the GGA PBEsol give each one's binding energy as the difference of two total energies (ΔSCF), without and with a whole core hole. Its electron leaves the cell, the valence electrons relax, and the atoms and the other core electrons are held. The hole has no spin, and there is no spin–orbit coupling. Such an energy holds a constant of the PAW file, so only its shift is given, from a reference in the same supercell. Our own code aligns each cell with the perfect one by its far atoms' core levels, and takes out the potential of a charged defect's images, as Kumagai and Oba's point charges (Phys. Rev. B 89, 195205) in the crystal's calculated static permittivity. Bader charges are from critic2, with the smooth valence density summed in the whole density's basins, so they can differ from all-electron ones. The warm-ups start from neutral atoms' density, which in a charged cell draws a harmless warning from VASP's mixer (BRMIX).", "definitions": "A positive shift is to a higher binding energy. It's that between two peaks of one sample, with one Fermi level, in the limit of few defects. A defect that moves the Fermi level also moves all the peaks together, which isn't counted. A charged defect's own potential is counted, with no screening by free carriers or by a nearby defect of the other sign. The initial-state part is from the Kohn–Sham core level in the ground state, and the screening part is the rest, which is negative where the electrons screen the hole better than at the reference. The final state is the one that an SCF with a closed shell reached, and there are no satellites, widths or intensities. Few atoms lie beside a dilute defect, so a shift doesn't show that its peak could be seen. A small v is a vacancy.", "lab_check": "This method missed its lab check, whose mark was a mean miss of 25%. On 36 shifts of a host's atom with one or two known bonds changed, r²SCAN's mean miss was 0.63 eV, or 56% of the measured shifts' mean size (59% in HSE06 and 52% in PBEsol). Of the 34 that were measured at 0.3 eV or more, it gave 33 the right sign and 1 almost no shift, but it gave the smaller shift of Si–H in silicon the wrong sign. All are lines of O, C, Si, Ge or As, so no metal's line was checked, and none was measured at a lone defect in a bulk crystal. They are of the same bond at a surface, at an interface or in a film, where its strain, screening and charge differ. Our shift was too large in 13 of the 14 where our defect was charged (mostly O–H), and too small in 15 of the 22 where it was neutral. On 6 shifts between two forms of a guest, mostly in heavily doped or implanted samples, r²SCAN's mean miss was 2.55 eV (89%), with every sign right. Most of that miss is from two shifts in SiO₂ between forms of opposite charge, which it made about 2.5 times too large.", "known_error": "In our tests in r²SCAN, a cell about twice as large moved 35 shifts at 16 charged defects by a mean 0.02 eV (1.5% of their mean size) and at most 0.08, and 12 shifts at 6 neutral ones by a mean 0.04 eV (6%) and at most 0.15, at a deep defect in silicon. A cutoff of 600 eV with harder PAW files for the light elements moved 20 shifts by a mean 0.01 eV (0.7%). Like atoms' core levels in the perfect cells differ by up to 0.04 eV, and mostly by under 0.01, so a shift of under 0.1 eV means little. Searching 61 defects again, with three times the random moves, found a lower state at 7 of their 183 stable charges (4%).", "notes": ["In our test on one pair of gas molecules, the frozen core of this PAW file for Mg made the Mg 2p shift 13% larger than all-electron ΔSCF's in PySCF."], "lines": [{"line": "Mg 2p", "atom": "Mg1", "which": "the defect's own Mg", "neighbours_in_r²SCAN": "7 O at 2.08 to 2.55 Å and 1 Cu at 2.53 Å", "Bader_charge_in_r²SCAN_e": 1.7, "against": "the line of Mg_Hf(-2) in the same crystal", "shift_eV": {"r²SCAN": -0.01, "HSE06": -0.01, "PBEsol": -0.04}, "agreement_between_methods": "The three methods agree that it's within 0.1 eV of zero. They span 0.03 eV.", "parts_in_r²SCAN_eV": {"initial_state": 0.12, "screening": -0.13}, "alignment_and_images_included_in_r²SCAN_eV": -0.07, "reference_sites_in_r²SCAN": [{"neighbours": "7 O at 2.01 to 2.49 Å", "Bader_charge_e": 1.71}]}, {"line": "Cu 2p", "atom": "Cu2", "which": "the defect's own Cu", "neighbours_in_r²SCAN": "4 O at 1.94 to 2.49 Å, 1 Mg at 2.53 Å and 3 Hf at 2.56 to 2.75 Å", "Bader_charge_in_r²SCAN_e": -0.04, "against": "the line of Cu_Hf(-3) in the same crystal", "shift_eV": {"r²SCAN": 1.71, "HSE06": 1.66, "PBEsol": 1.6}, "agreement_between_methods": "The three methods agree on the sign. They span 0.11 eV, or 7% of their mean size.", "parts_in_r²SCAN_eV": {"initial_state": 2.37, "screening": -0.66}, "alignment_and_images_included_in_r²SCAN_eV": 0.11, "reference_sites_in_r²SCAN": [{"neighbours": "4 O at 1.96 to 2.48 Å", "Bader_charge_e": 0.78}]}, {"line": "O 1s", "atom": "O4", "which": "the O whose bonds the defect changes most, or one of several such, which is on or near a site of its own, 2.0 Å from the nearest part of the defect", "neighbours_in_r²SCAN": "1 Cu at 2.01 Å, 2 Hf at 2.07 to 2.09 Å, 1 Mg at 2.09 Å and 1 O at 2.54 Å", "Bader_charge_in_r²SCAN_e": -1.31, "against": "the line of O on the same kind of site in the perfect crystal", "shift_eV": {"r²SCAN": -1.25, "HSE06": -1.32, "PBEsol": -1.15}, "shift_from_the_mean_line_of_all_its_sites_eV": {"r²SCAN": -1.5, "HSE06": -1.58, "PBEsol": -1.39}, "agreement_between_methods": "The three methods agree on the sign. They span 0.17 eV, or 14% of their mean size.", "parts_in_r²SCAN_eV": {"initial_state": -0.92, "screening": -0.33}, "alignment_and_images_included_in_r²SCAN_eV": -0.53, "reference_sites_in_r²SCAN": [{"share": 0.5, "neighbours": "4 Hf at 2.14 to 2.25 Å", "Bader_charge_e": -1.36, "shift_from_the_mean_eV": 0.24}, {"is_this_atom's": true, "share": 0.5, "neighbours": "3 Hf at 2.04 to 2.14 Å", "Bader_charge_e": -1.3, "shift_from_the_mean_eV": -0.24}]}], "structure_in_r²SCAN": {"shape": "One Mg lies 0.30 Å from a 7-fold site of Hf, with 7 O at 2.08 to 2.55 Å and 1 Cu at 2.53 Å. One Cu lies between the sites, with 4 O at 1.94 to 2.49 Å, 1 Mg at 2.53 Å and 3 Hf at 2.56 to 2.75 Å. Those two atoms are 2.53 Å apart.", "largest_force_eV_per_Å": 0.03, "triplet_above_the_closed_shell_at_this_structure_and_k_point_eV": 1.51, "nearest_and_most_shifted_atoms": {"columns": "atom, x, y and z (Å from the defect's middle), Bader charge (e), and initial-state shift (eV; Cu 2p, Hf 4f, Mg 2p and O 1s) from its own site in the perfect crystal, or for one of the defect's own atoms from its reference", "rows": ["Mg1 1.170 -0.046 -0.477 +1.70 +0.12", "Cu2 -1.170 0.046 0.477 -0.04 +2.37", "O3 -0.078 1.652 0.404 -1.32 -0.53", "O4 -0.456 -1.318 -0.809 -1.31 -0.92", "O5 2.215 -1.518 -1.513 -1.37 -0.80", "O6 2.659 1.210 -1.276 -1.40 -0.94", "O7 0.286 0.728 -2.232 -1.32 -1.00", "O8 1.700 -1.397 1.169 -1.39 -0.94", "O9 -2.489 1.243 -1.262 -1.37 -0.48", "O10 -3.108 1.270 1.451 -1.35 -0.66", "O11 2.255 1.202 1.462 -1.35 -0.99", "Hf12 -2.328 -0.332 2.724 +2.45 -1.02", "Hf13 -1.867 -2.410 0.249 +2.46 -1.05", "O14 -1.211 -2.028 2.233 -1.30 -0.55", "Hf15 -1.865 2.695 0.206 +2.60 -0.51", "O16 -0.588 0.751 3.075 -1.31 -0.48", "O17 -3.667 -1.458 1.236 -1.36 -0.81"]}, "references": {"Cu_Hf(-3)": "One Cu lies 0.73 Å from a 7-fold site of Hf, with 4 O at 1.96 to 2.48 Å.", "Mg_Hf(-2)": "One Mg lies on a 7-fold site of Hf, with 7 O at 2.01 to 2.49 Å."}, "primitive_cell_Å": ["5.1136 0.0000 -0.0068", "0.0000 5.1816 0.0000", "-0.8647 0.0000 5.2237"], "supercell_matrix": [[-1, 2, -1], [1, 2, 1], [2, -1, -1]], "nearest_image_Å": 12.4}, "run_times": ["r²SCAN relaxation in VASP, with core levels and a triplet's single point, 3 runs (144 to 145 atoms): 905 to 3,014 s each on 16 vCPUs (AMD EPYC, Intel Xeon).", "r²SCAN relaxation of the perfect cell in VASP, with core levels (144 atoms): 401 s on 16 vCPUs (AMD EPYC).", "r²SCAN single point in VASP, and its Bader charges in critic2, 4 runs (144 to 145 atoms): 417 to 543 s each on 16 vCPUs (AMD EPYC).", "r²SCAN single points without a core hole and with each, in VASP, from a semilocal warm-up, 4 runs (144 to 145 atoms): 464 to 1,558 s each on 16 vCPUs (AMD EPYC).", "HSE06 single point without a core hole, in VASP, from a semilocal warm-up, 4 runs (144 to 145 atoms): 1,344 to 2,159 s each on 16 vCPUs (AMD EPYC).", "HSE06 single point with a core hole, in VASP, from a semilocal warm-up, 7 runs (144 to 145 atoms): 1,078 to 2,719 s each on 16 vCPUs (AMD EPYC, Intel Xeon).", "PBEsol single points without a core hole and with each, in VASP, from a semilocal warm-up, 4 runs (144 to 145 atoms): 318 to 655 s each on 16 vCPUs (AMD EPYC).", "PBEsol single point without a core hole, in VASP, from a semilocal warm-up (144 atoms): 178 s on 16 vCPUs (AMD EPYC)."]}